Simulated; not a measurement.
{"formula": "GeF2", "space_group": "P2_12_12_1", "property": "spin–orbit splittings at the band edges", "method": {"name": "r²SCAN with spin–orbit coupling", "program": "dft", "known_error": "In our tests on 11 semiconductors with no atom heavier than tellurium, r²SCAN's split-off energies were typically 5% under the measured ones (in Carrier and Wei, arXiv:cond-mat/0403409), while its gaps are usually too narrow, and its spin splittings have had only one test against measurement (Sakano et al., arXiv:1205.3005)."}, "notes": ["The bands, and so the gap, were made self-consistent with spin–orbit coupling, with no atom moved.", "Coordinates of k are in the reciprocal axes of the conventional cell.", "The remaining notes are on the crystal's structure and ground state.", "The gap of a halide in r²SCAN+rVV10 is typically 25 to 35% too narrow, by our tests."], "values": {"r²SCAN_gap_without_the_coupling_eV": 4.47, "r²SCAN_gap_with_the_coupling_eV": 4.43, "valence_top_at": "Γ", "conduction_bottom_at": "near k = (0, 0.36, 0)", "valence_spin_splitting_meV": 0, "valence_spin_splitting_coefficient_α_eV_Å": "under 0.05", "conduction_spin_splitting_meV": 59}, "structure": {"cell": {"a": 4.457, "b": 5.118, "c": 8.019}, "sites": [["Ge", "4a", 0.2479, 0.0052, 0.1271], ["F", "4a", 0.0398, 0.5885, 0.5276], ["F", "4a", 0.069, 0.2337, 0.2841]], "relaxed_in": "r²SCAN+rVV10", "starting_structure": "a measured one from the Crystallography Open Database"}, "ground_state": {"method": "r²SCAN+rVV10", "program": "dft", "energy_above_hull_meV_per_atom": 21, "magnetic_order": "none"}, "notes_on_the_results": {"notes": ["Without the coupling, neither edge is a threefold level that lies clear of the other bands, so no split-off energy is given.", "Spins at the valence edge: the band's two branches lie within 1 meV of each other. Near Γ they have no splitting that is linear in k, or one with a coefficient under 0.05 eV Å.", "Spins at the conduction edge: the band's two branches lie 59 meV apart. The edge lies 0.166 Å⁻¹ from the zone-boundary point k = (0, 0.5, 0), where time reversal makes them meet, and 133 meV lower than the band there. That is more than the splitting, so the edge has been moved by something else, and no Rashba coefficient describes it. Close to that point the band's branches part by 2αk, with α of 1.51 eV Å along [0 1 0] and next to nothing across it, which doesn't count as the edge's.", "The remaining notes are on the crystal's structure and ground state.", "Its volume ends 9% smaller than in the measured structure from which it began. The calculation leaves out thermal and zero-point expansion."]}, "run_times": {"this_property": ["r²SCAN single point, 2 runs (12 atoms): 6 s (48 k-points) and 11 s (224 k-points) on 4 vCPUs (AMD EPYC).", "r²SCAN single point with band energies, 2 runs (12 atoms, 48 k-points): 15 s (bands at 34 k-points) and 25 s (bands at 88 k-points) on 4 vCPUs (AMD EPYC).", "r²SCAN+SOC single point with band energies (12 atoms, 48 k-points, with a search for the band edges): 84 s on 16 vCPUs (AMD EPYC).", "Together these used 26 vCPU-minutes."]}}